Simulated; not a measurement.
{"property": "how strain changes a hop's barrier", "host": "orthorhombic Si2N2O", "formula": "Si2N2O", "defect": "an interstitial S", "symbol": "S_i", "method": "Plane-wave PAW DFT, in a supercell of 160 sites with one k-point away from Γ, Gaussian smearing of 0.01 eV and no symmetry, at 0 K and without vibrations, dispersion or spin–orbit coupling. The starts are the lowest form and the highest saddle of the lowest path for long-range travel that a search with elastic bands had found in r²SCAN, without strain and with an older build. r²SCAN relaxed the atoms to 0.005 eV/Å without strain, and to 0.01 at each strain of the series. The saddle, to twice those forces, came from a minimum-mode search that tested its curvature and order once but not its ends, and was mostly followed by relaxations across that mode and our own Newton steps along it. HSE06 and PBEsol each moved the atoms again, without strain. Each method has its own lattice and elastic constants, and its cutoff's middle is 570 eV in r²SCAN, 510 eV in HSE06 and 510 eV in PBEsol. Each relaxed cell was searched for lower electronic states. A strained one starts from the unstrained structure and magnetic order, so another form may come lower under strain. Dipoles come from the stress less the perfect supercell's, averaged over the defect's own symmetry.", "known_error": "This kind missed its check against measurements. The main methods missed five measured migration volumes, all small, by 93% of their mean size on average. Only one was in a host with a gap, germanium, where r²SCAN has the right sign but over twice the size. No saddle's anisotropy was checked. A migration volume can depend on the supercell's size, mostly in oxides and Ge. In r²SCAN a larger supercell changed 13 of 77 migration volumes by over 10% and 0.5 Å³, with a median of 19% among those. Ten of them were among the 32 in oxides, and two among the five in Ge.", "definitions": "Strain and stress are positive in tension. The conventional cell's a lies along x and its b in the plane of x and y, and tensors are listed as xx, yy, zz, yz, xz and xy. The elastic dipole is minus the formation energy's slope in the strain, with the atoms' chemical potentials fixed. The relaxation volume is that energy's slope in the pressure, where 1 Å³ is 6.24 meV/GPa. It's the crystal's change of volume at a fixed number of sites. An atom's listed neighbours are only its nearest, and may leave out bonds that are over about a tenth longer. The barrier is the saddle's energy over the lowest form's, which needn't lie beside it, and leaves out the defect's formation. The migration dipole is the saddle's less the mean over the lowest form's orientations, and a positive migration volume means that pressure raises the barrier. Under biaxial strain the crystal is a film on the named plane with a free face, and under uniaxial stress a bar along the named direction with free sides, both by linear elasticity.", "notes": ["Another saddle on the path lay within 0.15 eV of this one, and could become the highest under strain.", "Another form lay within 0.15 eV of the lowest, and could fall below it under strain.", "This charge needn't be the stable one at a given Fermi level.", "Without strain, one such path runs only along one line, or any equivalent one, and the search found none as low that spreads further."], "host_crystal": {"space_group": "Cmc2_1", "a_b_c_Å": {"r²SCAN": [8.885, 5.501, 4.856], "HSE06": [8.887, 5.506, 4.857], "PBEsol": [8.92, 5.517, 4.864]}, "volume_per_atom_Å3": {"r²SCAN": 11.87, "HSE06": 11.88, "PBEsol": 11.97}, "bulk_modulus_GPa": {"r²SCAN": 134, "HSE06": 143, "PBEsol": 123}, "elastic_constants_in_r²SCAN_GPa": {"C11": 322, "C12": 78, "C13": 51, "C22": 245, "C23": 31, "C33": 338, "C44": 144, "C55": 64, "C66": 79}, "band_gap_eV": {"r²SCAN": 5.63, "HSE06": 6.59, "PBEsol": 4.95}, "gap_under_pressure_meV_per_GPa": {"r²SCAN": 66.4, "HSE06": 57.8, "PBEsol": 64.8}}, "lowest_form": {"charge": 0, "net_spin_μB": 0, "structure_in_r²SCAN": {"point_group_within_0.1_Å": "m", "in_words": "One S lies between the sites, with 1 O at 1.89 Å.", "nearest_atoms_Å": ["S 0.00 0.00 0.00", "O 0.00 -1.61 -0.99"]}, "Bader_charges_and_volumes_in_r²SCAN": "S -0.23 e and 21.1 Å³; the perfect host's N -2.41 e and 17.5 Å³; the perfect host's O -1.70 e and 17.9 Å³; the perfect host's Si +3.26 e and 3.0 Å³", "elastic_dipole_eV": {"r²SCAN": [7.8, 6.3, 3.5, -0.2, 0.0, 0.0], "HSE06": [6.8, 5.6, 3.2, -0.1, 0.0, 0.0], "PBEsol": [5.4, 4.3, 2.5, -0.7, 0.0, 0.0]}, "relaxation_volume_Å3": {"r²SCAN": 7.0, "HSE06": 5.7, "PBEsol": 5.2}}, "saddle": {"charge": 0, "net_spin_μB": 0, "structure_in_r²SCAN": {"point_group_within_0.1_Å": "1", "in_words": "One S lies between the sites, with 1 O at 1.65 Å and 1 Si at 2.08 Å. One O has 1 Si at 1.61 Å and 1 S at 1.65 Å, and lies 0.64 Å from a site of O, which in the perfect crystal has 2 neighbours at a mean 1.62 Å. The host's other largest moves are N by 0.57 Å, Si by 0.46 Å, Si by 0.42 Å and N by 0.40 Å.", "nearest_atoms_Å": ["O -0.38 0.62 0.38", "S 0.38 -0.62 -0.38", "Si -1.98 0.79 0.30", "Si 2.00 0.55 0.19", "N -2.27 0.95 1.97", "N 3.10 -0.57 -0.53"]}, "Bader_charges_and_volumes_in_r²SCAN": "S -0.20 e and 22.6 Å³; O -1.44 e and 12.8 Å³", "elastic_dipole_eV": {"r²SCAN": [27.9, 10.8, 9.2, 2.5, -5.1, -7.0], "HSE06": [27.9, 10.6, 9.1, 2.5, -4.8, -6.8], "PBEsol": [24.4, 8.8, 8.1, 2.3, -4.6, -6.3]}, "relaxation_volume_Å3": {"r²SCAN": 17.7, "HSE06": 16.3, "PBEsol": 16.6}}, "hop": {"largest_moves_between_its_ends": "S by (0.3, 0.7, -1.3) Å and O by (-0.6, -0.4, 1.0) Å", "barrier_eV": {"r²SCAN": 0.6, "HSE06": 0.55, "PBEsol": 0.7}, "migration_dipole_eV": {"r²SCAN": [20.2, 4.5, 5.7, 2.5, -5.1, -7.0], "HSE06": [21.1, 5.0, 5.9, 2.5, -4.8, -6.8], "PBEsol": [19.0, 4.6, 5.6, 2.3, -4.6, -6.3]}, "migration_volume_Å3": {"r²SCAN": 10.8, "HSE06": 10.5, "PBEsol": 11.4}, "slopes_of_the_barrier": {"meV_per_%_of_biaxial_strain": {"(0 0 1)": {"r²SCAN": -233, "HSE06": -244, "PBEsol": -221}}, "meV_per_%_of_strain_under_uniaxial_stress": {"[1 0 0]": {"r²SCAN": -181, "HSE06": -186, "PBEsol": -169}}}, "classical_rates_with_an_assumed_prefactor_of_1e13_per_s": {"at_400_°C": {"log10_of_hops_per_s": {"r²SCAN": 8.5, "HSE06": 8.9, "PBEsol": 7.8}, "factor_at_1_GPa_of_pressure": {"r²SCAN": 0.31, "HSE06": 0.32, "PBEsol": 0.29}, "range_of_the_methods_in_decades": 1.1}}}, "agreement_of_the_methods": "Each of the defect's volumes and slopes has 3 methods. Of the 5 that aren't close to zero, they agree on every sign, and their range is a median 9% of the largest size.", "series_in_r²SCAN": {"hydrostatic_pressure": {"volume_change_%": [-1.5, 0.0, 1.5], "pressure_GPa": [1.95, 0.0, -2.08], "lowest_form": {"change_in_formation_energy_meV": [93, 0, -82], "mean_distance_from_S_to_its_1_nearest_O_Å": [1.895, 1.892, 1.888]}, "saddle": {"change_in_formation_energy_meV": [223, 0, -220], "mean_distance_from_S_to_its_1_nearest_O_Å": [1.656, 1.652, 1.648]}, "barrier_eV": [0.733, 0.603, 0.464]}, "biaxial_strain_on_(0 0 1)": {"strain_%": [-2.0, -1.0, 0.0, 1.0, 2.0], "stress_GPa": [-6.44, -3.37, 0.0, 3.68, 7.53], "volume_change_per_unit_strain": 1.76, "lowest_form": {"change_in_formation_energy_meV": [299, 140, 0, -126, -245], "mean_distance_from_S_to_its_1_nearest_O_Å": [1.9, 1.896, 1.892, 1.887, 1.883]}, "saddle": {"change_in_formation_energy_meV": [722, 364, 0, -366, -734], "mean_distance_from_S_to_its_1_nearest_O_Å": [1.673, 1.661, 1.652, 1.645, 1.641]}, "barrier_eV": [1.026, 0.826, 0.603, 0.363, 0.114]}, "uniaxial_stress_along_[1 0 0]": {"strain_%": [-1.0, 0.0, 1.0], "stress_GPa": [-2.91, 0.0, 2.94], "volume_change_per_unit_strain": 0.57, "lowest_form": {"change_in_formation_energy_meV": [51, 0, -57], "mean_distance_from_S_to_its_1_nearest_O_Å": [1.895, 1.892, 1.888]}, "saddle": {"change_in_formation_energy_meV": [234, 0, -237], "mean_distance_from_S_to_its_1_nearest_O_Å": [1.655, 1.652, 1.649]}, "barrier_eV": [0.786, 0.603, 0.423]}}, "run_times": ["r²SCAN relaxation and search for lower states of the perfect supercell, in the DFT code (160 atoms): 101 s on 8 vCPUs (AMD EPYC).", "r²SCAN relaxation and search for lower states, in the DFT code (161 atoms): 201 s on 8 vCPUs (AMD EPYC 9755).", "r²SCAN relaxations and searches for lower states under strain of the perfect supercell, in the DFT code, 3 runs (160 atoms): 156 to 574 s each on 8 vCPUs (AMD EPYC).", "r²SCAN relaxations and searches for lower states under strain, in the DFT code (161 atoms): 1,850 s on 8 vCPUs (AMD EPYC 9755).", "r²SCAN saddle search and search for lower states, in the DFT code (161 atoms): 857 s on 8 vCPUs (AMD EPYC 9755).", "r²SCAN saddle searches and searches for lower states under strain, in the DFT code (161 atoms): 2,685 s on 8 vCPUs (AMD EPYC 9755).", "HSE06 relaxation and search for lower states of the perfect supercell, in the DFT code (160 atoms): 24 s on one H200.", "HSE06 relaxation and search for lower states, in the DFT code (161 atoms): 26 s on one H100.", "HSE06 saddle search and search for lower states, in the DFT code (161 atoms): 28 s on one H100.", "PBEsol relaxation and search for lower states of the perfect supercell, in the DFT code (160 atoms): 53 s on 8 vCPUs (AMD EPYC).", "PBEsol relaxation and search for lower states, in the DFT code (161 atoms): 117 s on 8 vCPUs (AMD EPYC 9755).", "PBEsol saddle search and search for lower states, in the DFT code (161 atoms): 180 s on 8 vCPUs (AMD EPYC 9755)."]}